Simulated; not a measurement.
{"formula": "Na2SnSiO4(CO3)", "space_group": "P2_1/m", "property": "band gap", "method": {"name": "HSE06, without phonons or spin–orbit coupling, but for the values that name the coupling", "program": "dft", "known_error": "In our tests on crystals other than halides to which it gave 4 to 6 eV, HSE06 missed 14 measured band gaps by 0.4 eV on average, nearly always too narrow, and 28 edges of absorption by as much, either way."}, "notes": ["The change that spin–orbit coupling makes to the gap is from HSE06 made self-consistent with it."], "values": {"band_gap_eV": 5.24, "gap_type": "direct", "valence_top_at": "Γ", "conduction_bottom_at": "Γ", "least_direct_gap_eV": 5.24, "band_gap_with_spin_orbit_eV": 5.24, "least_direct_gap_with_spin_orbit_eV": 5.24}, "structure": {"cell": {"a": 5.246, "b": 6.63, "c": 9.069, "beta": 91.2}, "sites": [["Na", "4f", 0.2392, 0.0081, 0.2757], ["Sn", "2e", 0.2068, 0.25, 0.8597], ["Si", "2e", 0.7121, 0.25, 0.0753], ["C", "2e", 0.2754, 0.25, 0.5776], ["O", "2e", 0.049, 0.25, 0.6336], ["O", "2e", 0.3188, 0.25, 0.4437], ["O", "2e", 0.3987, 0.25, 0.0549], ["O", "2e", 0.4617, 0.25, 0.6789], ["O", "2e", 0.8333, 0.25, 0.9109], ["O", "4f", 0.1957, 0.5527, 0.8332]], "relaxed_in": "r²SCAN", "starting_structure": "a calculated one from the Materials Project"}, "ground_state": {"method": "r²SCAN", "program": "dft", "energy_above_hull_meV_per_atom": 26, "band_gap_eV": 4.05, "band_gap_with_spin_orbit_eV": 4.05, "magnetic_order": "none"}, "run_times": {"this_property": ["HSE06 single point with band energies (24 atoms, 16 k-points, bands at 4 k-points): 9 s on 16 vCPUs (AMD EPYC).", "HSE06 single point (24 atoms, 18 k-points): 14 s on 16 vCPUs (Intel Xeon).", "HSE06+SOC single point (24 atoms, 18 k-points): 76 s on 16 vCPUs (Intel Xeon).", "Together these used 26 vCPU-minutes."]}}